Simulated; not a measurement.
{"formula": "Mn2FeInC", "space_group": "P4/mmm", "property": "orbital make-up of the electronic states", "method": {"name": "r²SCAN, with Löwdin's projections of the states", "program": "our DFT code", "known_error": "In our tests on 61 crystals, our DFT code and VASP agreed within 0.05 eV on a centre and 1 point on a share nine times in ten, but another choice of orbitals often changes a share by 10 to 60% of itself, and typically moves a centre by 0.1 eV, or by 0.3 for an early metal's d and 0.7 for a metal's p."}, "notes": ["Our DFT code projects the states on free atoms' orbitals, made orthogonal by Löwdin's method, and our own script averages over energy, so counts and shares are approximate.", "A shell's centre is the mean energy of the middle 80% of its filled states, over all its element's atoms, and its marks are the means around their 10% and 90% points. Its count includes its share of the bonds, so a formally empty shell has one too.", "Energies are from the Fermi level, and states are counted down to −12 eV, or −17 for In 5s, In 5p and C 2p. A shell may have gaps between its marks, so its centre is a mean and needn't be a level. Weight in a distant band can pull a mark far out, and the centre too.", "Densities of states are of both spins, and are converged to about 5%, except beside narrow peaks and in dips. Those at the Fermi level are averaged over about 0.1 eV, so beside a steep edge they take in its tail.", "The rest of the states lies in shells that aren't named, such as most elements' outer s, or in no orbital, as between the atoms. Most metals' empty p shells aren't projected on, so their neighbours' counts and shares take in part of that weight.", "These states are calculated without spin–orbit coupling, which would split In 5p.", "The remaining notes are on the crystal's structure and ground state.", "r²SCAN puts the magnetic metals Cr, Fe and Co too low in energy beside many of their compounds, so one that has been made can seem unstable, most of all where that element is among its competing phases.", "r²SCAN can give a metal moments that are too large, or that the real one lacks, and can choose the wrong order.", "r²SCAN's large moments on Mn made several metals' volumes over 5% too large in our tests."], "caution": "The crystal's structure or ground state is in some doubt; see the notes after the results.", "structure": {"cell": {"a": 4.109, "c": 3.873}, "sites": [["Mn", "2e", 0, 0.5, 0.5], ["Fe", "1a", 0, 0, 0], ["In", "1c", 0.5, 0.5, 0], ["C", "1b", 0, 0, 0.5]], "relaxed_in": "r²SCAN", "starting_structure": "a calculated one from the Alexandria database"}, "values": {"filled_shells": {"Mn 3d": {"electrons_per_atom": 5.6, "centre_eV": -3.08, "lower_mark_eV": -5.2, "upper_mark_eV": -1.2}, "Fe 3d": {"electrons_per_atom": 6.6, "centre_eV": -2.8, "lower_mark_eV": -5.2, "upper_mark_eV": -0.9}, "In 5s": {"electrons_per_atom": 1.3, "centre_eV": -6.98, "lower_mark_eV": -8.4, "upper_mark_eV": -3.1}, "In 5p": {"electrons_per_atom": 2.7, "centre_eV": -3.52, "lower_mark_eV": -7.0, "upper_mark_eV": -1.1}, "C 2p": {"electrons_per_atom": 3.6, "centre_eV": -4.83, "lower_mark_eV": -7.0, "upper_mark_eV": -1.8}}, "states_at_the_fermi_level_per_eV_per_atom": 0.22, "mean_states_per_eV_per_atom_in_ranges_from_the_fermi_level": {"−1.5 to 0 eV": 0.56, "−0.3 to 0 eV": 0.25, "0 to 0.3 eV": 0.29, "0 to 1.5 eV": 0.71}, "shares_at_the_fermi_level_percent": {"Mn 3d": 46, "Fe 3d": 26, "In 5p": 10, "C 2p": 7, "In 5s": 2, "the rest": 9}, "states_at_the_fermi_level_per_eV_per_atom_of_its_element": {"Mn 3d": 0.25, "Fe 3d": 0.28, "In 5s": 0.019, "In 5p": 0.1, "C 2p": 0.08}}, "ground_state": {"method": "r²SCAN", "program": "our DFT code", "energy_above_hull_meV_per_atom": 27, "magnetic_order": "antiferromagnetic"}, "notes_on_the_results": {"notes": ["Within 1.5 eV of the Fermi level the density of states, per eV and atom and averaged over about 0.1 eV, is highest (1.04) at +0.85 eV. Within 1.5 eV of the Fermi level it is lowest (0.21) at −0.05 eV.", "The remaining notes are on the crystal's structure and ground state.", "In its magnetic order, a distortion strains the crystal by up to 1.0% and shifts atoms by up to 0.05 Å, which is averaged out in the structure that is given."]}, "run_times": {"this_property": ["Our DFT code, r²SCAN single point with density of states (20 atoms, 196 k-points, 1,183-point k-mesh for the density of states, spin-polarised): 4.0 min on 16 vCPUs (AMD EPYC)."]}}